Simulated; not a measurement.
{"formula": "Zr7Sn", "space_group": "Fm-3m", "property": "orbital make-up of the electronic states", "method": {"name": "r²SCAN, with Löwdin's projections of the states", "program": "our DFT code", "known_error": "In our tests on 61 crystals, our DFT code and VASP agreed within 0.05 eV on a centre and 1 point on a share nine times in ten, but another choice of orbitals often changes a share by 10 to 60% of itself, and typically moves a centre by 0.1 eV, or by 0.3 for an early metal's d and 0.7 for a metal's p."}, "notes": ["Our DFT code projects the states on free atoms' orbitals, made orthogonal by Löwdin's method, and our own script averages over energy, so counts and shares are approximate.", "A shell's centre is the mean energy of the middle 80% of its filled states, over all its element's atoms, and its marks are the means around their 10% and 90% points. Its count includes its share of the bonds, so a formally empty shell has one too.", "Energies are from the Fermi level, and states are counted down to −17 eV. A shell may have gaps between its marks, so its centre is a mean and needn't be a level. Weight in a distant band can pull a mark far out, and the centre too.", "Densities of states are of both spins, and are converged to about 5%, except beside narrow peaks and in dips. Those at the Fermi level are averaged over about 0.1 eV, so beside a steep edge they take in its tail.", "The rest of the states lies in shells that aren't named, such as most elements' outer s, or in no orbital, as between the atoms. Most metals' empty p shells aren't projected on, so their neighbours' counts and shares take in part of that weight.", "These states are calculated without spin–orbit coupling, which would split Sn 5p."], "structure": {"cell": {"a": 9}, "sites": [["Zr", "4a", 0, 0, 0], ["Zr", "24d", 0, 0.25, 0.25], ["Sn", "4b", 0.5, 0.5, 0.5]], "relaxed_in": "r²SCAN", "starting_structure": "a calculated one from the Alexandria database"}, "values": {"filled_shells": {"Zr 4d": {"electrons_per_atom": 3.1, "centre_eV": -1.38, "lower_mark_eV": -3.0, "upper_mark_eV": -0.2}, "Sn 5s": {"electrons_per_atom": 1.3, "centre_eV": -7.94, "lower_mark_eV": -8.3, "upper_mark_eV": -6.1}, "Sn 5p": {"electrons_per_atom": 3.1, "centre_eV": -2.7, "lower_mark_eV": -4.2, "upper_mark_eV": -0.9}}, "states_at_the_fermi_level_per_eV_per_atom": 1.29, "mean_states_per_eV_per_atom_in_ranges_from_the_fermi_level": {"−1.5 to 0 eV": 1.2, "−0.3 to 0 eV": 1.21, "0 to 0.3 eV": 1.12, "0 to 1.5 eV": 1.01}, "shares_at_the_fermi_level_percent": {"Zr 4d": 87, "Sn 5p": 2, "the rest": 11}, "states_at_the_fermi_level_per_eV_per_atom_of_its_element": {"Zr 4d": 1.29, "Sn 5s": 0.012, "Sn 5p": 0.18}}, "ground_state": {"method": "r²SCAN", "program": "our DFT code", "energy_above_hull_meV_per_atom": 64, "magnetic_order": "none"}, "notes_on_the_results": {"notes": ["Within 1.5 eV of the Fermi level the density of states, per eV and atom and averaged over about 0.1 eV, is highest (1.78) at −1.10 eV. It stays above half of that from −1.68 to −0.88 eV, which reaches beyond those 1.5 eV. Within 1.5 eV of the Fermi level it is lowest (0.66) at +0.95 eV."]}, "run_times": {"this_property": ["Our DFT code, r²SCAN single point with density of states (8 atoms, 7×7×7 k-mesh, 13×13×13 k-mesh for the density of states): 18 s on 4 vCPUs (AMD EPYC)."]}}